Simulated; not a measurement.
{"formula": "V2RhPt5", "space_group": "Pbam", "property": "Bader charges", "method": {"name": "r²SCAN, with Bader's analysis of the density", "program": "our DFT code", "known_error": "In our tests on over 100 crystals, our DFT code's and VASP's mean charges of an element differed by 0.01 e in the median, and by about 0.3 e at most, in perchlorates, where our DFT code's match a calculation with all the electrons."}, "notes": ["A Bader charge is not an oxidation state: in a salt it's usually smaller, and in an alloy it also counts how the atoms share the space.", "Our own script averages the atoms' charges, and gives any maximum of the density on a bond between two like atoms of a non-metal or metalloid to those atoms.", "Electrons between the atoms, as in an electride, count as an atom's unless the density has a maximum there.", "The values leave out spin–orbit coupling.", "The remaining notes are on the crystal's structure and ground state.", "r²SCAN can give a metal moments that are too large, or that the real one lacks, and can choose the wrong order."], "structure": {"cell": {"a": 5.492, "b": 10.995, "c": 3.861}, "sites": [["V", "4g", 0.2415, 0.1228, 0], ["Rh", "2b", 0, 0, 0.5], ["Pt", "2d", 0, 0.5, 0.5], ["Pt", "4g", 0.2509, 0.8767, 0], ["Pt", "4h", 0.0025, 0.7514, 0.5]], "relaxed_in": "r²SCAN", "starting_structure": "a calculated one from the Alexandria database"}, "values": {"mean_charges_e": {"V": 1.38, "Rh": -0.16, "Pt": -0.52}, "mean_basin_volumes_Å3": {"V": 9.2, "Rh": 14.5, "Pt": 16.7}}, "ground_state": {"method": "r²SCAN", "program": "our DFT code", "energy_above_hull_meV_per_atom": 0, "magnetic_order": "ferrimagnetic"}, "run_times": {"this_property": ["Our DFT code, r²SCAN single point with Bader charges (16 atoms, 420 k-points, spin-polarised): 2.3 min on 16 vCPUs (Intel Xeon)."]}}